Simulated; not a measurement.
{"formula": "SrInSnH", "space_group": "P3m1", "property": "refractive index and optical absorption", "method": {"name": "r²SCAN+rVV10 by independent particles, moved to HSE06's gap, without excitons, local fields, phonons or spin–orbit coupling", "program": "dft", "known_error": "In our tests on 54 crystals with direct gaps over 1.2 eV, it missed the refractive index measured below the gap by 3% on average, while Abbe numbers were about a quarter too high, and absorption near the edge was often only half the measured."}, "notes": ["The remaining notes are on the crystal's structure and ground state.", "With spin–orbit coupling a gap in r²SCAN+rVV10 is usually too narrow, so it needn't be nearer the real one than the gap without."], "caution": "Some of these results are doubtful; see the notes after them.", "values": {"refractive_index_at_long_wavelengths": 3.69, "electronic_permittivity": 13.6, "refractive_index_at_589_nm": 4.86, "refractive_index_at_589_nm_by_polarisation": {"across c": 5.12, "along c": 4.32}, "birefringence_at_long_wavelengths": 0.603, "birefringence_at_589_nm": 0.798, "abbe_number": null, "onset_of_direct_absorption_at_1_per_μm_eV": 1.26, "onset_above_band_gap_eV": 0.48, "onset_of_direct_absorption_at_10_per_μm_eV": 1.83, "direct_absorption_at_589_nm_per_μm": 26, "efficiency_of_an_ideal_solar_cell_0.5_μm_thick_by_direct_absorption_percent": 16.7}, "structure": {"cell": {"a": 4.653, "c": 5.185}, "sites": [["Sr", "1a", 0, 0, 0], ["In", "1b", "1/3", "2/3", 0.4262], ["Sn", "1c", "2/3", "1/3", 0.5816], ["H", "1b", "1/3", "2/3", 0.0571]], "relaxed_in": "r²SCAN+rVV10", "starting_structure": "a calculated one, made by putting other elements into a structure from the Materials Project or the Crystallography Open Database and relaxing it with the learned potential PET-OMat"}, "ground_state": {"method": "r²SCAN+rVV10", "program": "dft", "energy_above_hull_meV_per_atom": 0, "magnetic_order": "none"}, "notes_on_the_results": {"notes": ["Every transition is moved up by 0.23 eV, which makes the least direct gap 1.21 eV, as in HSE06. The band gap in HSE06 is 0.78 eV, and without phonons nothing is absorbed between the two.", "The transition across r²SCAN+rVV10's least direct gap, at A, is allowed: its Kane energy 2|p|²/m is 13.53 eV, as a mean over polarisations (20 across c and 0.00 along c). That is summed over the 2 transitions within about 0.03 eV of the lowest.", "Some polarisation reaches 1 per μm at 1.24 eV, and at 1.71 eV all of them do, a spread of 0.47 eV. By axis, it is first reached at 1.24 eV across c and 1.71 eV along c.", "Up to 8 eV, the mean ε₂, smoothed by 0.1 eV, has a peak of 27 at 3.0 eV.", "Light of 589 nm lies above the direct gap, so the index there is the real part of a complex one, which we haven't tested and which can change fast with the wavelength. The mean index rises by 0.4891 from 656 to 486 nm, for an Abbe number of 7.9, which doesn't count, since the crystal absorbs at or near those wavelengths.", "Sunlight (AM1.5G) offers 55.6 mA/cm² above the band gap of 0.78 eV, of which a film 500 nm thick on a mirror, with no reflection at its front, absorbs 37.1 by direct transitions. With only the radiative loss of a perfect absorber with that gap, a film's efficiency would be 16.7%. With so indirect a gap a real film also absorbs with a phonon's help, as silicon does, and could be far more efficient.", "Spin–orbit coupling, which is left out, narrows the least direct gap by 0.21 eV, and may move the onsets by as much.", "The onsets share the error of HSE06's gap. In our tests on 27 semiconductors to which it gave under 1 eV, HSE06 missed the measured gap by 0.2 eV on average.", "The remaining notes are on the crystal's structure and ground state.", "At its size, the gap in r²SCAN+rVV10 is typically 20 to 40% too narrow, by our tests, and can be under half the real one."]}, "run_times": {"this_property": ["HSE06 single point with band energies (4 atoms, 144 k-points, bands at 1 k-point): 19 s on 16 vCPUs (Intel Xeon).", "r²SCAN+rVV10 single point with independent-particle optics (4 atoms, 448 k-points, 43 bands, k·p interpolation between the k-points): 28 s on 4 vCPUs (Intel Xeon).", "r²SCAN+rVV10 single point with independent-particle optics (4 atoms, 448 k-points, 1 k-point for the optics, 12 empty bands): 12 s on 4 vCPUs (Intel Xeon).", "Together these used 7.7 vCPU-minutes."]}}